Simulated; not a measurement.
{"formula": "SrPtAl9", "space_group": "P6_3/mmc", "property": "relaxed structure and formation energy", "method": {"name": "r²SCAN", "program": "dft", "known_error": "On alloys and other crystals with few anions or none in our tests, it missed measured formation enthalpies by 0.05 eV per atom and volumes by 1.5% on average. Its competing phases and elements may have used any of our builds. Put on one zero, their energies agreed within 0.13 meV per atom in nine of ten, but about one magnetic run in fifty ended in another state."}, "notes": ["A learned potential took the relaxation's first steps, and DFT finished it. No distortion of lower symmetry was looked for, except any that an order of spins or orbitals brings, so the crystal may be unstable against one.", "The values with spin–orbit coupling rest on a further run, with no atom moved. All the others leave it out.", "The hull is built from a list of measured and predicted phases of these elements, in the same method. Most of those were relaxed by a learned potential and then loosely by DFT, which in a few left the potential's cell as it was.", "In our tests the cohesive energies of 22 transition metals missed by 0.4 eV per atom on average, and a compound carries its elements' errors in proportion.", "The states at the Fermi level are averaged over about 0.1 eV.", "A label such as Al1 counts that element's sites, in the structure's order.", "The formation energy is relative to fcc Sr (ferromagnetic in r²SCAN, unlike the real metal; the moments lower that metal by about 8 meV per Sr atom), fcc Pt and fcc Al.", "Our list of phases has no other structure of this formula, so none was compared."], "values": {"formation_energy_eV_per_atom": -0.375, "energy_above_hull_meV_per_atom": 18, "cohesive_energy_eV_per_atom": 3.99, "band_gap_eV": 0.0, "states_at_fermi_level_per_eV_per_atom": 0.26, "unenhanced_sommerfeld_coefficient_mJ_per_K2_per_mol_of_atoms": 0.61, "density_g_per_cm3": 4.23, "volume_Å3_per_atom": 18.77, "magnetic_order": "none", "formation_energy_with_spin_orbit_eV_per_atom": -0.373, "band_gap_with_spin_orbit_eV": 0.0, "states_at_fermi_level_with_spin_orbit_per_eV_per_atom": 0.26, "dimensions_of_bonding": 3, "is_polar": false, "nearest_neighbours_Å": {"Pt–Al": 2.57, "Sr–Al": 3.4}, "neighbours": {"Sr": "18 Al (6 at 3.40, 6 at 3.47 and 6 at 3.83 Å) and 2 Sr at 4.10 Å", "Pt": "9 Al (3 at 2.57 and 6 at 2.58 Å) [tricapped trigonal prism]", "Al1": "1 Pt at 2.57 Å, 10 Al (4 at 2.75, 4 at 3.00 and 2 at 3.18 Å) and 2 Sr at 3.83 Å", "Al2": "1 Pt at 2.58 Å, 8 Al at 2.75 to 3.00 Å and 2 Sr at 3.40 and 3.47 Å"}, "lowest_mixture_of_other_formulas": [{"formula": "SrPtAl6", "space_group": "P4/mmm", "share_of_atoms": 0.727, "formation_energy_eV_per_atom": -0.541, "structure_is_from": "OQMD"}, {"formula": "Al", "share_of_atoms": 0.273}], "energy_above_that_mixture_meV_per_atom": 18}, "structure": {"cell": {"a": 7.624, "c": 8.206}, "sites": [["Sr", "2b", 0, 0, 0.25], ["Pt", "2c", "1/3", "2/3", 0.25], ["Al", "6h", 0.5276, 0.0552, 0.25], ["Al", "12k", 0.2086, 0.4172, 0.0078]], "relaxed_in": "r²SCAN", "before_relaxation": {"source": "a guess, made by putting other elements into another crystal's structure, and relaxing or resizing it with learned potentials", "space_group": "P6_3/mmc", "cell": {"a": 7.586, "c": 8.214}, "sites": [["Sr", "2b", 0, 0, 0.25], ["Pt", "2c", "1/3", "2/3", 0.25], ["Al", "6h", 0.5297, 0.0594, 0.25], ["Al", "12k", 0.2079, 0.4158, 0.0092]]}}, "notes_on_the_results": {"notes": ["The relaxed crystal is itself among the listed phases, one built by analogy with a form of CaNiAl₉.", "No moments survive from a start with parallel spins."]}, "run_times": {"relaxation_and_ground_state": ["The learned potential PET-MAD, first guess at the structure, which DFT may not use (22 atoms): 9 s on 4 vCPUs (AMD EPYC).", "r²SCAN single point, 2 runs (22 atoms): 10 s (5×5×5 k-mesh, light settings) and 15 s (3×3×3 k-mesh, spin-polarised) on 4 vCPUs (AMD EPYC).", "r²SCAN single point, 2 runs (22 atoms): 8 s (294 k-points) and 8 s (5×5×5 k-mesh, spin-polarised, light settings) on 16 vCPUs (AMD EPYC).", "r²SCAN relaxation (22 atoms, 5×5×5 k-mesh, 6 steps): 9 s on 16 vCPUs (AMD EPYC).", "r²SCAN single point with band energies (22 atoms, 5×5×5 k-mesh, bands at 72 k-points): 11 s on 16 vCPUs (AMD EPYC).", "r²SCAN single point with density of states (22 atoms, 4×4×4 k-mesh, 8×8×8 k-mesh for the density of states): 13 s on 16 vCPUs (AMD EPYC).", "r²SCAN+SOC single point with density of states (22 atoms, 4×4×4 k-mesh, 8×8×8 k-mesh for the density of states): 27 s on 16 vCPUs (AMD EPYC).", "Together these used 23 vCPU-minutes."]}}